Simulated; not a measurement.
{"formula": "Ca3SnO", "space_group": "Pm-3m", "property": "surface energy and band edges", "of": {"face": "(2 1 0)", "terminations": ["Ca2O, with CaSn at 1.08 Å beneath it as cut", "CaSn, with Ca2O at 1.08 Å beneath it as cut"]}, "method": {"name": "r²SCAN on a slab, with HSE06 for the band edges that are marked so", "program": "dft", "known_error": "In our tests on ten faces, ionisation energies were on average 0.4 eV off in HSE06 and 0.8 in r²SCAN, and up to 1.1 and 1.7 too low (MgO), and seven faces' affinities 0.3 and 0.4 eV off on average, and up to 0.9 and 1.2; the surface energy is untested."}, "notes": ["The band edges given are the crystal's own.", "The surface stress is rough: in our test on one face of a metal, it went from 0.8 to 1.9 N/m with the mesh and the thickness.", "The cut breaks 19.3 Ca–Sn (3.41 Å) and 5.8 Ca–O (2.41 Å) bonds per nm², for the two new faces together.", "The slab's two sides differ, so its energy and stress are their means, and any pair of numbers is in the order of the terminations.", "The slab is bare and stoichiometric. A learned potential (PET-OMat) chose its cut and starting positions, from which r²SCAN relaxed it, with its middle held. A reconstruction may have been missed.", "The remaining notes are on the crystal's structure and ground state.", "With spin–orbit coupling a gap in r²SCAN is usually too narrow, so it needn't be nearer the real one than the gap without."], "caution": "Some of these results are doubtful; see the notes after them.", "values": {"mean_surface_energy_J_per_m2": 1.17, "ionisation_energy_eV": [2.43, 3.1], "electron_affinity_eV": [2.29, 2.96], "ionisation_energy_hse06_eV": [2.54, 3.21], "electron_affinity_hse06_eV": [2.18, 2.84], "work_function_eV": [2.58, 3.25], "mean_tensile_surface_stress_averaged_over_directions_N_per_m": 0.3, "outer_atoms_move_out_from_slab_middle_A": [{"Ca": {"least": -0.12, "greatest": 0.07}, "O": -0.19}, {"Ca": -0.24, "Sn": -0.16}]}, "structure": {"cell": {"a": 4.817}, "sites": [["Ca", "3c", 0, 0.5, 0.5], ["Sn", "1a", 0, 0, 0], ["O", "1b", 0.5, 0.5, 0.5]], "relaxed_in": "r²SCAN", "starting_structure": "a measured one from the Crystallography Open Database", "slab": {"atoms": 45, "thickness_A": 19.4, "surface_cell": {"a": 4.82, "b": 10.77, "gamma": 90.0}}}, "ground_state": {"method": "r²SCAN", "program": "dft", "energy_above_hull_meV_per_atom": 0, "magnetic_order": "none"}, "notes_on_the_results": {"notes": ["The slab has no gap, because its faces have states of their own or charge passes between them. Moments or a larger reconstruction could open a gap and lower the energy.", "In the slab's middle the Fermi level lies 0.1 eV under the crystal's gap. In a thick crystal, charge would pass between the face and the inside and bend the bands, so the ionisation energy and the affinity may be too low by about as much.", "HSE06 was run on a mesh that is coarse for a slab with no gap, so its band edges are less sure.", "The values leave out spin–orbit coupling, which takes the crystal's gap from 0.14 to 0.00 eV, and can move both band edges. If it inverts the bands, the real face may have states that cross the gap.", "Another cut of this face gives 1.1 J/m².", "The remaining notes are on the crystal's structure and ground state.", "In r²SCAN, a gap as narrow as this crystal's is often half the real one, or less."]}, "run_times": {"this_property": ["The learned potential PET-OMat, first guess at the structure, which DFT may not use (5 atoms): 10 s on 4 vCPUs (Intel Xeon).", "The learned potential PET-OMat, screening and relaxations of candidate slabs, 3 runs (at most 128 atoms): from 30 s (1 face) to 64 s (7 faces) on 16 vCPUs (Intel Xeon), summing to 2.1 min.", "r²SCAN single point, 10 runs: from 3 s (5 atoms, 252 k-points) to 77 s (30 atoms, 15 k-points, cell with vacuum) on 4 vCPUs (AMD EPYC), summing to 5.6 min.", "r²SCAN single point, 13 runs: from 16 s (10 atoms, 1,008 k-points) to 95 min (90 atoms, 36 k-points, cell with vacuum) on 16 vCPUs, summing to 2.0 h.", "r²SCAN relaxation in a fixed cell, 11 runs (cell with vacuum): from 2.2 min (25 atoms, 20 k-points, 6 steps) to 55 min (90 atoms, 16 k-points, 5 steps) on 16 vCPUs, summing to 2.3 h.", "HSE06 single point, 4 runs: from 9 s (5 atoms, 128 k-points) to 15 min (30 atoms, 15 k-points, cell with vacuum) on 16 vCPUs (AMD EPYC), summing to 37 min.", "HSE06 single point (60 atoms, 6 k-points, cell with vacuum): 47 min on 32 vCPUs (Intel Xeon).", "HSE06 single point with band energies, 4 runs (5 atoms, 128 k-points, bands at 2 k-points): 17 to 20 s each on 16 vCPUs (AMD EPYC), summing to 74 s.", "r²SCAN single point with band energies, 2 runs (5 atoms, bands at 1 k-point): 2 s (128 k-points) and 2 s (256 k-points) on 4 vCPUs (AMD EPYC).", "r²SCAN single point with band energies, 2 runs (cell with vacuum): 79 s (35 atoms, 30 k-points, bands at 22 k-points) and 1.9 h (90 atoms, 36 k-points, bands at 12 k-points) on 16 vCPUs (AMD EPYC).", "Together these used 136 vCPU-hours.", "These runs were for 5 cuts of its faces together."]}}